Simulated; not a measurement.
{"formula": "Rb4RuO4", "space_group": "C2/m", "property": "magnetic ground state among collinear orders", "method": {"name": "r²SCAN", "program": "dft", "known_error": "On insulators without a U in our tests, it told rightly whether a magnet has a net moment or is an antiferromagnet in 124 of 135, missed measured ordered moments by 0.4 μB on average, and gave an order to 9 of 22 that really have none. Its competing phases and elements may have used any of our builds. Put on one zero, their energies agreed within 0.13 meV per atom in nine of ten, but about one magnetic run in fifty ended in another state."}, "notes": ["The moments are spins alone, and a site's is that within a sphere whose radius is about 0.4 of its atom's shortest bond. That holds only a third to three quarters of a 4d or 5d ion's spin."], "caution": "Some of these results are doubtful; see the notes after them.", "structure": {"cell": {"a": 9.673, "b": 6.481, "c": 6.357, "beta": 106.44}, "sites": [["Rb", "4i", 0.1894, 0, 0.587], ["Rb", "4i", 0.3773, 0, 0.1424], ["Ru", "2a", 0, 0, 0], ["O", "8j", 0.1027, 0.2063, 0.1932]], "relaxed_in": "r²SCAN", "starting_structure": "a calculated one, made by putting other elements into a structure from the Materials Project or the Crystallography Open Database and relaxing it with the learned potential PET-OMat"}, "values": {"magnetic_order": "antiferromagnetic", "kind_of_order_is_decided_in_this_method": false, "net_moment_μB_per_formula_unit": 0.0, "site_moments_μB": {"Ru": [1.0, -1.0], "O": [0.13, -0.13]}, "list_of_orders": [{"order": "the ground state's order (spins opposed in half of the Ru–Ru pairs at 5.82 Å and all at 6.36 Å)", "energy_meV_per_magnetic_atom": -0.7}, {"order": "spins opposed in none of the Ru–Ru pairs at 5.82 Å and all at 6.36 Å", "energy_meV_per_magnetic_atom": -0.6}, {"order": "spins opposed in all of the Ru–Ru pairs at 5.82 Å and all at 6.36 Å", "energy_meV_per_magnetic_atom": 0.0}, {"order": "parallel spins", "energy_meV_per_magnetic_atom": 0}]}, "ground_state": {"method": "r²SCAN", "program": "dft", "energy_above_hull_meV_per_atom": 0}, "notes_on_the_results": {"notes": ["By their coarse meshes of k-points, the list's energies can be several meV off.", "The lowest orders that were compared lie within 1 meV per magnetic atom of each other, so in this method the crystal would order only below about 10 K, if at all, unless other pairs of spins couple more strongly.", "The magnetic order is undecided, since the lowest states are too close to rank with confidence. One of them has a net moment of 2.0 μB per formula unit, and the values are for another. Spins are opposed in half of the Ru–Ru pairs at 5.82 Å and in all at 6.36 Å. The spins form alternating (1 1 −1) layers, 4.4 Å apart.", "This is the lowest state found from seven collinear starts. The list's distances and energies, per Ru, are from rougher runs with fewer k-points, on the structure relaxed from parallel spins. With the full k-points, and relaxed only where that promised a gain, this state lies 0.7 meV per Ru below parallel spins. Relaxing this order promised next to no gain, so its structure is the one to which the parallel start relaxed. The gap depends on the order: in r²SCAN and on the same k-points, another state, with a net moment of 2.0 μB per formula unit, has a gap that is 0.12 eV narrower. The list leaves out further states, from +0.1 up.", "Without a U, the gap in r²SCAN of a compound with moments on an open d shell can be several times too narrow.", "The ground state leaves out spin–orbit coupling, which is strong on Ru, and can change or remove the moments, and with them the order and any gap."]}}